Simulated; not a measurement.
{"formula": "Ca6Pd2Au", "space_group": "Immm", "property": "electric field gradients and quadrupole couplings", "method": {"name": "r²SCAN", "program": "our DFT code", "known_error": "These runs use's own PAW data, which differ from the ground state's."}, "notes": ["The gradients are for atoms at rest. Vzz is the tensor's principal value of largest size. A coupling is the size of eQVzz/h, for the isotope's tabulated quadrupole moment Q (Stone, IAEA, INDC(NDS)-0833, 2021). A site's number counts its element's sites in the structure's order.", "Spin–orbit coupling is left out, which can move the gradients at and beside Au. In our tests it moved some heavy elements' by next to nothing, and Bi's in Bi₂Se₃ by over half."], "caution": "Some of these results are doubtful; see the notes after them.", "values": {"sites": {"Ca1": {"Vzz_1e21_V_per_m2": 1.64, "asymmetry": 0.8, "isotope": "43Ca", "quadrupole_coupling_size_MHz": 1.62, "highest_NQR_line_MHz": 0.322}, "Ca2": {"Vzz_1e21_V_per_m2": -0.61, "asymmetry": 0.7, "isotope": "43Ca", "quadrupole_coupling_size_MHz": 0.602, "highest_NQR_line_MHz": 0.122}, "Ca3": {"Vzz_1e21_V_per_m2": -2.88, "asymmetry": 0.18, "isotope": "43Ca", "quadrupole_coupling_size_MHz": 2.84, "highest_NQR_line_MHz": 0.606}, "Pd1": {"Vzz_1e21_V_per_m2": -7.68, "asymmetry": 0.55, "isotope": "105Pd", "quadrupole_coupling_size_MHz": 123, "highest_NQR_line_MHz": 34.9}, "Pd2": {"Vzz_1e21_V_per_m2": 4.21, "asymmetry": 0.77, "isotope": "105Pd", "quadrupole_coupling_size_MHz": 67.2, "highest_NQR_line_MHz": 18.5}, "Au1": {"Vzz_1e21_V_per_m2": -6.79, "asymmetry": 0.64, "Vzz_axis": "along a", "isotope": "197Au", "quadrupole_coupling_size_MHz": 89.8, "highest_NQR_line_MHz": 47.9}, "Au2": {"Vzz_1e21_V_per_m2": -14.6, "asymmetry": 0.01, "Vzz_axis": "along b (towards a neighbouring Pd)", "isotope": "197Au", "quadrupole_coupling_size_MHz": 193, "highest_NQR_line_MHz": 96.7}}}, "structure": {"cell": {"a": 9.564, "b": 9.963, "c": 10.737}, "sites": [["Ca", "8l", 0, 0.3121, 0.2456], ["Ca", "8m", 0.1818, 0, 0.1581], ["Ca", "8n", 0.2823, 0.327, 0], ["Pd", "4g", 0, 0.1909, 0], ["Pd", "4i", 0, 0, 0.3716], ["Au", "2b", 0, 0.5, 0.5], ["Au", "2d", 0.5, 0, 0.5]], "relaxed_in": "r²SCAN", "starting_structure": "a calculated one from the Alexandria database"}, "ground_state": {"method": "r²SCAN", "program": "our DFT code", "energy_above_hull_meV_per_atom": 55, "magnetic_order": "none"}, "notes_on_the_results": {"notes": ["By Löwdin's projections in our DFT code, Au1's d orbitals hold 9.73 electrons, and dxy + dx²−y² − (dxz + dyz)/2 − dz² is 0.00, with z along the axis of Vzz; Au2's d orbitals hold 9.71 electrons, and dxy + dx²−y² − (dxz + dyz)/2 − dz² is 0.00, with z along the axis of Vzz. These counts move charge from anions to cations, so they compare only between sites with like neighbours, and to about 0.03 electron. A positive imbalance makes Vzz more positive, but uneven p orbitals, which aren't counted, often outweigh it.", "The gradient at Pd1 and Pd2 is what is left of large parts that cancel. In our repeats of gradients over 0.3 × 10²¹ V/m² that passed our other checks, our DFT code's and VASP's sizes differed by over a quarter at 3 of 36 sites of Pd.", "The gradient at Au1 and Au2 is less sure than the known error says. Those of linear gold(I) were 11 to 38% too small, and those of square-planar gold(III) up to 1.9 mm/s off, most of all where the measured one is near zero.", "At Ca1, Ca2, Ca3, Pd1 and Pd2, a coarser mesh of k-points may change the gradient by up to a quarter, or by 0.04 × 10²¹ V/m² where it is small.", "Where the asymmetry is near 1, Vzz's sign and axis say little."]}, "run_times": {"this_property": ["Our DFT code, r²SCAN single point with electric field gradients (18 atoms, 384 k-points): 4.7 min on 4 vCPUs (Intel Xeon).", "Our DFT code, r²SCAN single point with electric field gradients on a coarser k-mesh as a check (18 atoms, 192 k-points): 2.2 min on 4 vCPUs (Intel Xeon).", "Our DFT code, r²SCAN single point (18 atoms, 192 k-points): 23 s on 16 vCPUs (Intel Xeon).", "Together these used 34 vCPU-minutes."]}}